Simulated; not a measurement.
{"formula": "KCuZrSe3", "space_group": "Cmcm", "property": "point defect", "of": {"defect": "K on Cu's site"}, "method": {"name": "r²SCAN supercell at one k-point, searched from several starting structures in PBEsol, corrected for its size, and set against HSE06's band edges", "program": "VASP 6.6.1, with our DFT code for the band edges and the permittivity, and pydefect 0.10.1 for the correction"}, "notes": ["Charges from +2 to −2 were calculated, in a supercell of 60 atoms whose images lie 10.2 Å apart. There, at one mean-value k-point, away from Γ, VASP relaxed 17 defect structures with PBEsol, and then, with r²SCAN, the best at each charge that the defect held. A relaxation stops, often at its first step in the second functional, once it is predicted to gain under 4 meV more in the first or 8 meV in the second, and that gain is counted. One that runs out of steps may have up to 50 meV left. The size correction (after Kumagai and Oba) uses a static permittivity of 8 to 137 by axis, from our DFT code's perturbation theory with r²SCAN. That functional gives this crystal a direct gap of only 0.51 eV, so the permittivity is a rough one, from a coarse k-mesh that avoids the points of high symmetry.", "The remaining notes are on the crystal's structure and ground state.", "r²SCAN puts Cu's and Ag's filled d levels too high, so such a compound's gap is typically 0.6 to 1.1 eV too narrow, and can close."], "caution": "Some of these results are doubtful; see the notes after them.", "structure": {"cell": {"a": 3.898, "b": 14.682, "c": 10.206}, "sites": [["K", "4c", 0, 0.2519, 0.25], ["Cu", "4c", 0, 0.5328, 0.25], ["Zr", "4a", 0, 0, 0], ["Se", "4c", 0, 0.9328, 0.25], ["Se", "8f", 0, 0.3765, 0.5541]], "relaxed_in": "r²SCAN", "starting_structure": "a calculated one from the Materials Project"}, "values": {"host_band_gap_eV": 1.01, "stable_charges": [0], "transition_levels": [], "formation_energy_with_fermi_level_at_valence_band_top_eV": {"0": 3.14}, "formation_energy_with_fermi_level_in_mid_gap_eV": 3.14, "growth_for_these_energies": {"favours_the_defect": "most", "chemical_potentials_from_elements_at_0_K_eV": {"K": -1.59, "Cu": 0.0}, "in_equilibrium_with": ["solid K₂ZrSe₃ (structure by analogy)"]}, "opposite_growth": {"chemical_potentials_from_elements_at_0_K_eV": {"K": -2.77, "Cu": -0.14}, "in_equilibrium_with": ["solid Cu₂ZrSe₃ (structure by analogy)"], "adds_to_formation_energy_eV": 1.04}}, "ground_state": {"method": "r²SCAN", "program": "our DFT code", "energy_above_hull_meV_per_atom": 0, "magnetic_order": "none"}, "notes_on_the_results": {"notes": ["Aligned by the mean electrostatic potential, HSE06's valence-band top lies 0.39 eV below r²SCAN's, and its conduction-band bottom 0.11 eV above r²SCAN's, whose gap is 0.51 eV with the supercell's settings. Unless it is said below, a deep level stays put while those edges move, so its depth changes by that edge's shift.", "The defect is neutral at every Fermi level, with no level in the gap.", "At a charge of 0, it has 1 K at 2.73 Å, 5 Se at 2.82 to 3.18 Å and 1 Cu at 3.10 Å, where Cu had 4 Se at 2.40 to 2.44 Å (of which 1 Se is now 4.25 Å away), and lies 2.0 Å off the site, and one K atom has moved 0.8 Å away from the defect's site.", "At a charge of 0 it has moved so far that it is really an interstitial beside a vacancy. An electron that might trap itself beside it wasn't sought. Only the nearest neighbours are listed, so longer bonds may be left out."], "on_the_method": {"known_error": "This sort of defect wasn't checked systematically, but donors' levels deeper than 0.1 eV were 0.4 eV from measured ones on average, and anion vacancies' 0.6 eV; formation energies were 0.5 eV off for Schottky and Frenkel pairs, nearly all in halides, and a like calculation of neutral oxygen vacancies was 0.8 eV off."}}, "run_times": {"this_property": ["Our DFT code, r²SCAN single point (12 atoms, 48 k-points): 15 s on 4 vCPUs (Intel Xeon Platinum 8488C).", "Our DFT code, HSE06 single point with band energies (12 atoms, 81 k-points, bands at 3 k-points): 5.0 min on 16 vCPUs (Intel Xeon).", "Our DFT code, r²SCAN single point with band energies (12 atoms, 81 k-points, bands at 4 k-points): 9 s on 4 vCPUs (AMD EPYC).", "Our DFT code, r²SCAN DFPT permittivity and Born charges with their ground state (12 atoms, 48 k-points): 2.6 min on 16 vCPUs (AMD EPYC).", "Our DFT code, r²SCAN DFPT Γ-point phonons with their ground state (12 atoms, 48 k-points): 41 min on 16 vCPUs (Intel Xeon).", "pydefect, finite-size charge corrections, 14 runs: 2 to 4 s each on 4 vCPUs (AMD EPYC), summing to 41 s.", "Its runs, timed or not, include those on the perfect crystal, and any on an element, but not those behind its hull of competing phases."]}}